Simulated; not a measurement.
{"formula": "AgHfGe2O7", "space_group": "C2", "property": "lattice thermal conductivity", "of": {"temperature_K": 300}, "method": {"name": "harmonic phonons by finite displacements in r²SCAN", "program": "Our DFT code for the forces and phonopy 4.13 for the interpolation, with our own scripts for the force constants and sums", "known_error": "In our tests of r²SCAN, 11 of 136 crystals with a measured structure had an imaginary mode, and in 7 crystals whose lowest mode was at 20i to 73i cm⁻¹, VASP's lay within 9 cm⁻¹ of it."}, "notes": ["The values leave out spin–orbit coupling.", "The remaining notes are on the crystal's structure and ground state.", "r²SCAN can choose the wrong magnetic order, or give one to a crystal that really has none."], "caution": "Some of these results are doubtful; see the notes after them.", "structure": {"cell": {"a": 6.938, "b": 8.704, "c": 4.951, "beta": 103.75}, "sites": [["Ag", "2a", 0, 0, 0], ["Hf", "2a", 0, 0.6175, 0], ["Ge", "4c", 0.2094, 0.2885, 0.4142], ["O", "2b", 0, 0.2089, 0.5], ["O", "4c", 0.107, 0.8026, 0.2749], ["O", "4c", 0.164, 0.4654, 0.2548], ["O", "4c", 0.2449, 0.6479, 0.8193]], "relaxed_in": "r²SCAN", "starting_structure": "a calculated one from the Open Quantum Materials Database"}, "values": {"conductivity_W_per_m_K": null}, "ground_state": {"method": "r²SCAN", "program": "our DFT code", "energy_above_hull_meV_per_atom": 65, "magnetic_order": "antiferromagnetic"}, "notes_on_the_results": {"notes": ["No conductivity was calculated, since the Boltzmann equation needs every phonon to be real.", "There are imaginary modes at 4 of the 6 wavevectors that were calculated. The lowest calculated mode is 29i cm⁻¹ at Γ. It has 75% of its kinetic energy on Ag, 11% on O and 11% on Ge. Ag moves furthest. So the crystal would distort at 0 K, unless zero-point motion prevents it. Heat can make such a structure stable, which harmonic phonons can't show.", "The remaining notes are on the crystal's structure and ground state.", "Without a U, the gap in r²SCAN of a compound with moments on an open d shell can be several times too narrow."]}, "run_times": {"this_property": ["Our DFT code, r²SCAN single point, 155 runs (spin-polarised): from 16 s (22 atoms, 192 k-points) to 4.5 min (44 atoms, 96 k-points) on 16 vCPUs, summing to 4.1 h.", "Our DFT code, PBEsol+U single point, 4 runs (22 atoms, spin-polarised): from 23 s (20 k-points, light settings) to 38 s (36 k-points) on 4 vCPUs (Intel Xeon), summing to 2.0 min.", "Our DFT code, PBEsol+U single point, 2 runs (22 atoms, spin-polarised): 13 s (160 k-points) and 26 s (144 k-points) on 16 vCPUs.", "Our DFT code, PBEsol+U search for the lowest filling of the orbitals, 2 runs (22 atoms, 12 k-points, spin-polarised, light settings): 16 to 19 s each on 4 vCPUs (Intel Xeon).", "Our DFT code, PBEsol+U relaxation (22 atoms, 60 k-points, spin-polarised, 6 steps): 16 s on 16 vCPUs (AMD EPYC).", "Our DFT code, PBEsol+U single point with band energies, 3 runs (22 atoms, 144 k-points, spin-polarised): from 20 s (bands at 65 k-points) to 37 s (bands at 151 k-points) on 16 vCPUs, summing to 87 s.", "Our DFT code, PBEsol+U DFPT permittivity and Born charges with their ground state (22 atoms, 80 k-points, further k-points of its own for the field's response, spin-polarised): 40 s on 16 vCPUs (AMD EPYC).", "phonopy, phonon spectrum and thermal properties from given force constants (11 atoms): 8 s on 4 vCPUs (Intel Xeon).", "phonopy, phonon density of states from given force constants (11 atoms): 4 s on 4 vCPUs (Intel Xeon).", "Together these used 66 vCPU-hours."]}}